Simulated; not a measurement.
{"formula": "LiNpClF4", "space_group": "C2/m", "property": "relaxed structure and formation energy", "method": {"name": "r²SCAN", "program": "dft", "known_error": "On compounds of Pa to Cm in our tests, with or without rVV10, it missed over 50 measured formation enthalpies by 0.07 to 0.08 eV per atom and 147 volumes by 2.2% on average."}, "notes": ["A learned potential took the relaxation's first steps, and DFT finished it. No distortion of lower symmetry was looked for, except any that an order of spins or orbitals brings, so the crystal may be unstable against one.", "The values with spin–orbit coupling rest on a further run, with no atom moved and the spins started along c. All the others leave it out. With Pa to Cm we haven't tested the coupling's effect on the formation energy against measurement, and it can differ much between functionals and between programs.", "The hull is built from a list of measured and predicted phases of these elements, in the same method. Most of those were relaxed by a learned potential and then loosely by DFT, which in a few left the potential's cell as it was.", "In our tests the cohesive energies of Th to Cm missed by up to 1 eV per atom.", "A label such as F1 counts that element's sites, in the structure's order.", "The formation energy is relative to bcc Li, α-Np, Cl₂ molecules and F₂ molecules.", "Our list of phases has no other structure of this formula, so none was compared.", "A partly filled 5f shell has several states in r²SCAN, and a calculation can end in one that is up to 0.1 eV per atom above the lowest, with another gap and another ranking of the magnetic orders.", "The moments on neptunium are the spins alone, without the orbital moment, which opposes the spin and is usually as large or larger. The real moments on neptunium, and their order, may be quite different, or they may vanish.", "Neptunium has no stable isotope, so this crystal is radioactive.", "r²SCAN can choose the wrong magnetic order, or give one to a crystal that really has none."], "caution": "Some of these results are doubtful; see the notes after them.", "values": {"formation_energy_eV_per_atom": -3.441, "energy_above_hull_meV_per_atom": 17, "cohesive_energy_eV_per_atom": 4.98, "band_gap_eV": 1.47, "gap_is_direct": true, "least_direct_gap_eV": 1.47, "density_g_per_cm3": 4.94, "volume_Å3_per_atom": 17.08, "magnetic_order": "ferromagnetic", "kind_of_order_is_decided_in_this_method": false, "net_moment_μB_per_formula_unit": 3.0, "formation_energy_with_spin_orbit_eV_per_atom": -3.44, "band_gap_with_spin_orbit_eV": 1.37, "dimensions_of_bonding": 3, "is_polar": false, "nearest_neighbours_Å": {"Li–F": 1.82, "Np–F": 2.12, "Np–Cl": 2.74}, "neighbours": {"Li": "4 F (1 at 1.82, 1 at 1.83 and 2 at 1.92 Å) [LiF₄ tetrahedron, angles 88 to 115°]", "Np": "6 F (4 at 2.12 to 2.23 and 2 at 2.52 Å) and 2 Cl at 2.74 and 2.83 Å [NpF₆Cl₂ triangular dodecahedron]", "Cl": "2 Np at 2.74 and 2.83 Å (108° apart)", "F1": "1 Li at 1.82 Å and 1 Np at 2.13 Å", "F2": "1 Li at 1.83 Å and 1 Np at 2.12 Å", "F3": "1 Li at 1.92 Å and 2 Np at 2.23 and 2.52 Å"}, "shortest_distances_of_other_pairs_Å": {"Li–Np": 3.47, "Li–Li": 3.91}, "lowest_mixture_of_other_formulas": [{"formula": "LiNpF5", "space_group": "I4_1/a", "share_of_atoms": 0.667, "formation_energy_eV_per_atom": -3.789, "structure_is_from": "OQMD"}, {"formula": "Li2NpCl6", "space_group": "P-31m", "share_of_atoms": 0.214, "formation_energy_eV_per_atom": -2.128, "structure_is_by_analogy": true}, {"formula": "NpF4", "space_group": "C2/c", "share_of_atoms": 0.119, "formation_energy_eV_per_atom": -4.0, "structure_is_from": "OQMD"}], "energy_above_that_mixture_meV_per_atom": 17}, "structure": {"cell": {"a": 10.267, "b": 7.095, "c": 6.885, "beta": 107.55}, "sites": [["Li", "4i", 0.13, 0, 0.2738], ["Np", "4i", 0.2706, 0, 0.8743], ["Cl", "4i", 0.4946, 0, 0.2358], ["F", "4i", 0.0557, 0, 0.8256], ["F", "4i", 0.198, 0, 0.5516], ["F", "8j", 0.2126, 0.1882, 0.148]], "relaxed_in": "r²SCAN", "before_relaxation": {"source": "a calculated one from the Alexandria database", "space_group": "C2/m", "cell": {"a": 10.365, "b": 7.173, "c": 7.005, "beta": 108.25}, "sites": [["Li", "4i", 0.1323, 0, 0.2726], ["Np", "4i", 0.2714, 0, 0.8732], ["Cl", "4i", 0.4955, 0, 0.231], ["F", "4i", 0.0575, 0, 0.8257], ["F", "4i", 0.199, 0, 0.5537], ["F", "8j", 0.2157, 0.1908, 0.15]]}}, "notes_on_the_results": {"notes": ["The lowest orders that were compared lie within 1 meV per magnetic atom of each other, so in this method the crystal would order only below about 10 K, if at all, unless other pairs of spins couple more strongly.", "Through its 4 F, Li shares an edge with 1 Np, and corners with 4 Np. Through its 2 Cl and 6 F, Np shares edges with 1 Li and 3 Np, and corners with 4 Li.", "The magnetic order is undecided, since the lowest states are too close to rank with confidence.", "The gap depends on the order: in r²SCAN and on the same k-points, another state, with opposed spins and no net moment, has a gap that is 0.17 eV wider.", "The band gap is direct, at the zone-boundary point k = (1, 0, −0.5). Both edges of the gap belong to the majority spin. The valence bands are as high at a point near k = (0.65, 0, −0.41), to within 0.01 eV. r²SCAN puts the filled 5f levels of neptunium too high and the empty ones too low, so the real gap may be much wider than r²SCAN's, as it was by 1.5 to 2 eV in our tests of three dioxides. Here k is in the reciprocal axes of the conventional cell."]}, "run_times": {"relaxation_and_ground_state": ["The learned potential PET-OMat, first guess at the structure, which DFT may not use (14 atoms): 8 s on 4 vCPUs (Intel Xeon).", "r²SCAN single point, 8 runs (14 atoms): from 42 s (48 k-points, spin-polarised, light settings) to 1.7 min (48 k-points, light settings) on 4 vCPUs (Intel Xeon), summing to 8.0 min.", "r²SCAN single point, 15 runs (spin-polarised): from 20 s (28 atoms, 25 k-points, light settings) to 1.9 min (28 atoms, 90 k-points) on 16 vCPUs (Intel Xeon), summing to 12 min.", "r²SCAN relaxation (14 atoms, 48 k-points, spin-polarised, 7 steps): 71 s on 16 vCPUs (Intel Xeon).", "r²SCAN single point with band energies, 2 runs (14 atoms, 180 k-points, spin-polarised): 40 s (bands at 38 k-points) and 74 s (bands at 109 k-points) on 16 vCPUs (Intel Xeon).", "r²SCAN single point with band energies (14 atoms, 24 k-points, bands at 17 k-points, spin-polarised): 36 s on 4 vCPUs (Intel Xeon).", "r²SCAN+SOC single point with band energies (14 atoms, 24 k-points, bands at 17 k-points): 61 s on 16 vCPUs (Intel Xeon).", "Together these used 4.9 vCPU-hours."]}}